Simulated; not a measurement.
{"formula": "Sr(OH)2", "space_group": "Pnma", "property": "relaxed structure and ground state", "method": {"name": "PBEsol", "program": "VASP 6.6.1", "in_general": "The crystal is relaxed with density functional theory in VASP, a plane-wave PAW code, using PBEsol, a GGA functional, with spin. DFT starts from a learned potential's guess (PET-MAD or PET-OMat) where that lies near the starting structure, and from the starting structure too where the guess goes far. A few collinear magnetic orders are tried wherever a moment survives, and the relaxation keeps the starting symmetry unless such an order lowers it. All this is at 0 K, for perfectly ordered crystals, without zero-point energy, spin–orbit coupling, a Hubbard U or long-range dispersion forces. VASP gives the energies, forces and stresses, and our own optimiser moves the atoms and the cell, with the stress corrected for the finite cutoff."}, "structure": {"cell": {"a": 9.793, "b": 3.883, "c": 5.927}, "sites": [["Sr", "4c", 0.1584, 0.25, 0.1043], ["O", "4c", 0.3756, 0.25, 0.8785], ["O", "4c", 0.394, 0.25, 0.3469], ["H", "4c", 0.4052, 0.25, 0.1804], ["H", "4c", 0.4752, 0.25, 0.8719]], "relaxed_in": "PBEsol", "starting_structure": "a calculated one from the Materials Project", "before_relaxation": {"space_group": "Pnma", "cell": {"a": 9.838, "b": 3.913, "c": 6.011}, "sites": [["Sr", "4c", 0.1595, 0.25, 0.1024], ["O", "4c", 0.3752, 0.25, 0.8731], ["O", "4c", 0.3937, 0.25, 0.3457], ["H", "4c", 0.4079, 0.25, 0.1849], ["H", "4c", 0.4735, 0.25, 0.8713]]}}, "values": {"volume_Å3_per_atom": 11.27, "density_g_per_cm3": 3.59, "formation_energy_eV_per_atom": -1.911, "band_gap_eV": 4.13, "least_direct_gap_eV": 4.34, "magnetic_order": "none"}, "notes_on_the_results": {"notes": ["Relaxed Sr(OH)₂: space group Pnma, 20 atoms in the primitive cell, 11.27 Å³ per atom, 3.59 g/cm³", "Neighbours: Sr has 7 O at 2.51 to 2.72 Å. O1 has 1 H at 0.98 Å and 3 Sr (1 at 2.51 and 2 at 2.55 Å). O2 has 1 H at 0.99 Å and 4 Sr (2 at 2.52, 1 at 2.61 and 1 at 2.72 Å). H1 has 1 O at 0.99 Å, and faces 1 O at 1.81 Å (O–H···O 164°). H2 has 1 O at 0.98 Å, and faces 2 O at 2.66 Å (O–H···O 120°). The shortest Sr–Sr distance is 3.86 Å.", "Formation energy: −1.911 eV per atom, from fcc Sr (space group Fm-3m), O₂ molecules and H₂ molecules.", "Magnetism: no moments survive from a start with parallel spins.", "Band gap (PBEsol): 4.13 eV, indirect, from the zone-boundary point k = (0, 0, 0.5) to Γ. The least direct gap is 4.34 eV, at Γ. Here k is in the reciprocal axes of the conventional cell."]}, "run_times": {"this_calculation": ["VASP, PBEsol single point, 2 runs (20 atoms): 29 s (24 k-points, spin-polarised, light settings) and 51 s (108 k-points) on 32 vCPUs.", "The learned potential PET-OMat, finite-difference Hessian to precondition DFT's relaxation (20 atoms): 9 s on 4 vCPUs (Intel Xeon).", "VASP, PBEsol relaxation (20 atoms, 24 k-points, 5 steps): 2.0 min on 32 vCPUs (AMD EPYC).", "VASP, PBEsol single point with band energies (20 atoms, 40 k-points, bands at 101 k-points): 2.4 min on 32 vCPUs (AMD EPYC).", "Together these used 3.1 vCPU-hours."]}}